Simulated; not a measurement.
{"series": "A free film of rutile (P4₂/mnm) SnO2 with (001) faces, 10 layers of cations thick, at its crystal's own lattice, with both faces ended alike", "what_changes": "the ending", "about": "These values are gathered from the members' own records, and the series may have further members that aren't given here. A pair of members is compared in the methods that have both. The methods disagree on it if two put it in opposite orders, each by more than any stated margin, and it's otherwise too close to tell if one is within that margin. Signs are counted likewise. A percentage is null where the mean size is within the margin. Agreement between methods doesn't show that they're right.", "quantities": [{"quantity": "the film's gap, in eV", "methods_and_checks": [{"for": ["bare"], "about": "Single points, in VASP unless another code is named, on r²SCAN+rVV10 structures that the learned potential PET-MAD searched, at 0 K with static nuclei. One-shot HSE06 is HSE06's energy and levels on r²SCAN+rVV10's orbitals, without self-consistency. The crystals' ionisation energies in HSE06, one-shot or self-consistent, against 9 from photoemission on oxides and GaN: 7% off on average (our mark is 10%), and 3 are too large in size; the changes between them are 71% off (mark 50%), and 24 of 27 go the right way. This missed our marks. A search with twice the effort, from another seed, found a lower form, by over 0.02 J/m², in 0 of 40 bare films that keep their phase. The largest gain was 0.00 J/m², or 0% of their mean surface energy. The records give the forms so found, but a film with no such start may have missed as much. One-shot gaps are wider than self-consistent ones by 10% in TiO2, 32% in CeO2, and within 5% of them in our other compounds that had both."}, {"for": ["1 × (HF taken up) on each face"], "about": "Single points, in VASP unless another code is named, on r²SCAN+rVV10 structures that the learned potential PET-MAD searched, at 0 K with static nuclei. One-shot HSE06 is HSE06's energy and levels on r²SCAN+rVV10's orbitals, without self-consistency. The crystals' ionisation energies in HSE06, one-shot or self-consistent, against 9 from photoemission on oxides and GaN: 7% off on average (our mark is 10%), and 3 are too large in size; the changes between them are 71% off (mark 50%), and 24 of 27 go the right way. This missed our marks. A search with twice the effort, from another seed, found a lower form, by over 0.02 J/m², in 3 of 34 films with an ending or moved ions that keep their phase. The largest gain was 0.09 J/m², or 8% of their mean surface energy. The records give the forms so found, but a film with no such start may have missed as much. With hydrogen on the faces, the levels depend on which of several nearly tied arrangements is lowest. In 33 of our first 94 watered films with several forms, those within 0.1 eV of each other differed by over 0.5 eV in the vacuum's step, and by up to 1.9 eV, or 30% of an ionisation energy. One-shot gaps are wider than self-consistent ones by 10% in TiO2, 32% in CeO2, and within 5% of them in our other compounds that had both."}], "members": [{"member": "bare", "r²SCAN+rVV10": 1.19, "one-shot HSE06": 2.32}, {"member": "1 × (HF taken up) on each face", "r²SCAN+rVV10": 2.09, "one-shot HSE06": 3.18}], "agreement": {"margin": 0.05, "one-shot HSE06 against r²SCAN+rVV10": {"on_each_member's_sign": {"agree": 2, "disagree": 0}, "on_each_pair's_order": {"agree": 1, "disagree": 0}, "mean_difference": 1.11, "mean_absolute_difference_as_percent_of_the_mean_size": 67.7, "mean_absolute_difference_in_changes_between_members_as_percent_of_their_mean_size": 4.4}}}, {"quantity": "the crystal's ionisation energy through the film's faces, as their mean, in eV", "methods_and_checks": [{"for": ["bare"], "about": "Single points, in VASP unless another code is named, on r²SCAN+rVV10 structures that the learned potential PET-MAD searched, at 0 K with static nuclei. One-shot HSE06 is HSE06's energy and levels on r²SCAN+rVV10's orbitals, without self-consistency. The crystals' ionisation energies in HSE06, one-shot or self-consistent, against 9 from photoemission on oxides and GaN: 7% off on average (our mark is 10%), and 3 are too large in size; the changes between them are 71% off (mark 50%), and 24 of 27 go the right way. This missed our marks. A search with twice the effort, from another seed, found a lower form, by over 0.02 J/m², in 0 of 40 bare films that keep their phase. The largest gain was 0.00 J/m², or 0% of their mean surface energy. The records give the forms so found, but a film with no such start may have missed as much. One-shot gaps are wider than self-consistent ones by 10% in TiO2, 32% in CeO2, and within 5% of them in our other compounds that had both."}, {"for": ["1 × (HF taken up) on each face"], "about": "Single points, in VASP unless another code is named, on r²SCAN+rVV10 structures that the learned potential PET-MAD searched, at 0 K with static nuclei. One-shot HSE06 is HSE06's energy and levels on r²SCAN+rVV10's orbitals, without self-consistency. The crystals' ionisation energies in HSE06, one-shot or self-consistent, against 9 from photoemission on oxides and GaN: 7% off on average (our mark is 10%), and 3 are too large in size; the changes between them are 71% off (mark 50%), and 24 of 27 go the right way. This missed our marks. A search with twice the effort, from another seed, found a lower form, by over 0.02 J/m², in 3 of 34 films with an ending or moved ions that keep their phase. The largest gain was 0.09 J/m², or 8% of their mean surface energy. The records give the forms so found, but a film with no such start may have missed as much. With hydrogen on the faces, the levels depend on which of several nearly tied arrangements is lowest. In 33 of our first 94 watered films with several forms, those within 0.1 eV of each other differed by over 0.5 eV in the vacuum's step, and by up to 1.9 eV, or 30% of an ionisation energy. One-shot gaps are wider than self-consistent ones by 10% in TiO2, 32% in CeO2, and within 5% of them in our other compounds that had both."}], "members": [{"member": "bare", "r²SCAN+rVV10": 6.61, "one-shot HSE06": 7.49}, {"member": "1 × (HF taken up) on each face", "r²SCAN+rVV10": 8.48, "one-shot HSE06": 9.35}], "agreement": {"margin": 0.05, "one-shot HSE06 against r²SCAN+rVV10": {"on_each_member's_sign": {"agree": 2, "disagree": 0}, "on_each_pair's_order": {"agree": 1, "disagree": 0}, "mean_difference": 0.875, "mean_absolute_difference_as_percent_of_the_mean_size": 11.6, "mean_absolute_difference_in_changes_between_members_as_percent_of_their_mean_size": 0.5}}}, {"quantity": "the mean surface stress, in N/m", "methods_and_checks": [{"for": ["bare"], "about": "Single points, in VASP unless another code is named, on r²SCAN+rVV10 structures that the learned potential PET-MAD searched, at 0 K with static nuclei. One-shot HSE06 is HSE06's energy and levels on r²SCAN+rVV10's orbitals, without self-consistency. It hasn't been checked against measurements. A search with twice the effort, from another seed, found a lower form, by over 0.02 J/m², in 0 of 40 bare films that keep their phase. The largest gain was 0.00 J/m², or 0% of their mean surface energy. The records give the forms so found, but a film with no such start may have missed as much."}, {"for": ["1 × (HF taken up) on each face"], "about": "Single points, in VASP unless another code is named, on r²SCAN+rVV10 structures that the learned potential PET-MAD searched, at 0 K with static nuclei. One-shot HSE06 is HSE06's energy and levels on r²SCAN+rVV10's orbitals, without self-consistency. It hasn't been checked against measurements. A search with twice the effort, from another seed, found a lower form, by over 0.02 J/m², in 3 of 34 films with an ending or moved ions that keep their phase. The largest gain was 0.09 J/m², or 8% of their mean surface energy. The records give the forms so found, but a film with no such start may have missed as much."}], "members": [{"member": "bare", "r²SCAN+rVV10": 2.7}, {"member": "1 × (HF taken up) on each face", "r²SCAN+rVV10": -0.14}]}]}